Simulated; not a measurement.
{"formula": "TlBeF3", "space_group": "Pnma", "property": "refractive index and optical absorption", "method": {"name": "r²SCAN by independent particles, moved to HSE06's gap, without excitons, local fields, phonons or spin–orbit coupling", "program": "dft", "known_error": "In our tests on 54 crystals with direct gaps over 1.2 eV, it missed the refractive index measured below the gap by 3% on average, while Abbe numbers were about a quarter too high, and absorption near the edge was often only half the measured."}, "notes": ["If p, d or f levels of Tl form a band edge, spin–orbit coupling mixes them, which can shrink the spread between polarisations.", "The onsets share the error of HSE06's gap. In our tests on ten halides of Tl or Pb, HSE06 without spin–orbit coupling missed the measured gap by 0.3 eV on average, either way.", "In our tests on five halides of Tl or Pb, HSE06's gap with the coupling was 0.4 to 1.0 eV narrower than the measured one.", "Coordinates of k are in the reciprocal axes of the conventional cell.", "The remaining notes are on the crystal's structure and ground state.", "Without spin–orbit coupling, the gap in r²SCAN of a halide of Tl or Pb is typically about 10% too narrow.", "With spin–orbit coupling a gap in r²SCAN is usually too narrow, so it needn't be nearer the real one than the gap without."], "caution": "Some of these results are doubtful; see the notes after them.", "values": {"refractive_index_at_long_wavelengths": 1.66, "electronic_permittivity": 2.74, "refractive_index_at_589_nm": 1.68, "refractive_index_at_589_nm_by_polarisation": {"along a": 1.67, "along b": 1.65, "along c": 1.72}, "birefringence_at_long_wavelengths": 0.052, "birefringence_at_589_nm": 0.061, "abbe_number": 35, "onset_of_direct_absorption_at_1_per_μm_eV": 5.82, "onset_above_band_gap_eV": 0.06, "onset_of_direct_absorption_at_10_per_μm_eV": 5.97, "direct_absorption_at_589_nm_per_μm": 0, "efficiency_of_an_ideal_solar_cell_0.5_μm_thick_by_direct_absorption_percent": 0.0}, "structure": {"cell": {"a": 4.628, "b": 5.846, "c": 11.444}, "sites": [["Tl", "4c", 0.2294, 0.25, 0.1098], ["Be", "4c", 0.3208, 0.25, 0.8283], ["F", "4c", 0.1519, 0.25, 0.7083], ["F", "8d", 0.242, 0.5344, 0.3983]], "relaxed_in": "r²SCAN", "starting_structure": "a calculated one from the Alexandria database"}, "ground_state": {"method": "r²SCAN", "program": "dft", "energy_above_hull_meV_per_atom": 0, "magnetic_order": "none"}, "notes_on_the_results": {"notes": ["Every transition is moved up by 0.67 eV, which makes the least direct gap 5.82 eV, as in HSE06. The band gap in HSE06 is 5.75 eV, and without phonons nothing is absorbed between the two.", "The transition across r²SCAN's least direct gap, at the zone-boundary point k = (0.5, 0, 0), is allowed: its Kane energy 2|p|²/m is 3.79 eV, as a mean over polarisations (5.7 along a, 0.00 along b and 5.7 along c). Several states lie at each end, and the Kane energy is summed over those at one end.", "Some polarisation reaches 1 per μm at 5.82 eV, and at 6.17 eV all of them do, a spread of 0.35 eV. By axis, it is first reached at 5.82 eV along a, 6.17 eV along b and 5.82 eV along c.", "Up to 13 eV, the mean ε₂, smoothed by 0.1 eV, has peaks of 5.1 at 6.7 eV and 3.8 at 8.4 eV.", "Spin–orbit coupling, which is left out, narrows the least direct gap by 0.23 eV, and may move the onsets by as much."]}, "run_times": {"this_property": ["HSE06 single point with band energies (20 atoms, 16 k-points, bands at 7 k-points): 19 s on 16 vCPUs (Intel Xeon).", "r²SCAN single point with independent-particle optics (20 atoms, 60 k-points, 30-point k-mesh for the optics, 137 bands, k·p interpolation between the k-points): 45 s on 4 vCPUs (AMD EPYC).", "r²SCAN single point with independent-particle optics (20 atoms, 60 k-points, 1 k-point for the optics, 40 empty bands): 15 s on 4 vCPUs (AMD EPYC).", "Together these used 9.1 vCPU-minutes."]}}